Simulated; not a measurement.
{"formula": "Sc5MgAg4", "space_group": "P4/mmm", "property": "optical response and colour of a metal", "method": {"name": "r²SCAN", "program": "dft", "known_error": "In our tests on 21 metals, its reflectance near 633 nm missed the measured one by 4 percentage points in the median, but by 19 to 28 in copper, TiN and AuAl₂, and in an earlier test by 38 in VN."}, "notes": ["The spectrum is that of independent particles, without local fields or spin–orbit coupling. The free electrons' damping isn't calculated, but taken as 0.1 eV. The transitions between bands are smeared by 0.1 eV, and their lifetimes, which would smooth peaks and dips, are left out.", "A reflectance is a flat surface's at normal incidence, and the colour is that of its mirror reflection in daylight. They and ε are means over polarisations. The film is free-standing and has that mean ε, and the sunlight is AM1.5G. The sphere is far smaller than the wavelength, and a value for a range is a mean over photon energy.", "r²SCAN puts the filled d bands of Ag too high, so any transitions from them begin too low, in a true metal by some tenths of an eV.", "The lowest plasmon is taken as the first energy at which ε₁ rises through zero with an ε₂ under 2, or under 5 if that zero is sharp. The strongest peak of energy loss can lie far higher. Over 8 eV ε₁ often grazes zero, so the plasmon can be many eV wide, and another zero could have counted. Its energy hasn't been tested against measurement."], "values": {"unscreened_plasma_energy_of_free_electrons_eV": 4.53, "least_unscreened_plasma_energy_over_polarisations_eV": 4.06, "polarisation_of_plasmon_and_onset": "across c", "lowest_plasmon_eV": 11.2, "interband_onset_eV": null, "reflectance_percent": {"450 nm": 40, "550 nm": 41, "633 nm": 49, "650 nm": 51}, "permittivity_at_633_nm": {"ε1": -3.1, "ε2": 8.8}, "interband_ε2": {"0.5 eV": 53, "0.75 eV": 22, "1 eV": 13, "1.25 eV": 12, "1.5 eV": 11, "2 eV": 8.3, "3 eV": 7.4, "5 eV": 5.8}, "plasmonic_quality_−ε1/ε2_at_633_nm": 0.35, "colour_CIELAB": {"L*": 71, "a*": 3, "b*": 3, "C*": 4}, "sunlight_absorbed_by_an_opaque_piece_percent": 43, "daylight_through_a_10_nm_film_percent": 44, "width_of_hyperbolic_range_eV": 0.0, "absorption_of_a_small_sphere_in_water_um2_per_um3": {"400 to 700 nm": 28, "700 to 1350 nm": 9.5}, "mean_interband_ε2_from_800_to_2500_nm": 18}, "structure": {"cell": {"a": 3.439, "c": 17.408}, "sites": [["Sc", "1a", 0, 0, 0], ["Sc", "2g", 0, 0, 0.1944], ["Sc", "2g", 0, 0, 0.3879], ["Mg", "1d", 0.5, 0.5, 0.5], ["Ag", "2h", 0.5, 0.5, 0.097], ["Ag", "2h", 0.5, 0.5, 0.2944]], "relaxed_in": "r²SCAN", "starting_structure": "a calculated one from the Alexandria database"}, "ground_state": {"method": "r²SCAN", "program": "dft", "energy_above_hull_meV_per_atom": 6, "magnetic_order": "none"}, "notes_on_the_results": {"notes": ["The free electrons' plasma energy is 4.53 eV (4.8 across c and 4.1 along c). The plasmon is given for light polarised across c, where the crystal conducts best. That polarisation's ε₁ first rises through zero at 2.17 eV, but with an ε₂ of 8.3 that is too damped to count as a plasmon. The lowest zero that is sharp, or has little loss, is the plasmon at 11.20 eV.", "Up to 8 eV, the mean ε₂ of the transitions between bands has a local peak of 11 at 6.2 eV. For light polarised across c, the ε₂ of the transitions between bands is already over 1 at 0.3 eV, the lowest energy that is looked at, so no onset is given. A clear window, in which it stays under 1 just above the plasmon, is looked for only where the plasmon lies under 5 eV.", "At 633 nm, depending on the polarisation, it reflects 47% across c and 53% along c, a contrast of 6 points.", "Between 0.5 and 5 eV, a small sphere of it in water absorbs with its most prominent peak at 3.88 eV, where its cross-section for each volume is 63 μm² per μm³ and ε is −0.51 + 4.5i for the polarisation that absorbs most. The sphere's plasmon needs ε₁ near −3.5 and a small ε₂.", "From 2.80 eV to 3.21 eV, ε₁ is negative for one polarisation and positive for another, and that is the widest of several such stretches. But to count as hyperbolic it has to be larger in size than ε₂ in both, and no such range is 0.05 eV wide. Within that stretch it comes nearest at 3.00 eV, where ε is −0.87 + 7.5i across c and 0.76 + 7.3i along c."]}, "run_times": {"this_property": ["r²SCAN single point with independent-particle optics (10 atoms, 324 k-points, 162-point k-mesh for the optics, 160 bands, k·p interpolation between the k-points): 73 s on 4 vCPUs (AMD EPYC)."]}}